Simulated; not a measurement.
{"formula": "SrLa3Co2Ti2O12", "space_group": "C222", "property": "magnetic ground state among collinear orders", "method": {"name": "r²SCAN+U (U = 2.3 eV on Co and 1.4 eV on Ti)", "program": "dft", "known_error": "On oxides and halides with a U in our tests, it told rightly whether a magnet has a net moment or is an antiferromagnet in 158 of 184, missed measured ordered moments by 0.3 μB on average, and gave an order to 10 of 11 that really have none. Its competing phases and elements may have used any of our builds. Put on one zero, their energies agreed within 0.13 meV per atom in nine of ten, but about one magnetic run in fifty ended in another state."}, "notes": ["The moments are spins alone, and a site's is that within a sphere whose radius is about 0.4 of its atom's shortest bond.", "A label such as O2 counts that element's sites, in the structure's order.", "With a U, an order of the d orbitals can distort a crystal far more than it really does."], "caution": "Some of these results are doubtful; see the notes after them.", "values": {"magnetic_order": "antiferromagnetic", "kind_of_order_is_decided_in_this_method": false, "net_moment_μB_per_formula_unit": 0.0, "site_moments_μB": {"Co": [2.82, -2.82], "O2": [0.06, -0.06], "O1": [0.06, -0.06], "O4": [0.08, -0.08], "O3": [0.09, -0.09]}, "list_of_orders": [{"order": "the ground state's order (spins opposed in none of the Co–Co pairs at 5.50 Å and half at 5.57 Å)", "energy_meV_per_magnetic_atom": -4.3}, {"order": "parallel spins", "energy_meV_per_magnetic_atom": 0}, {"order": "spins opposed in none of the Co–Co pairs at 5.50 Å and all at 5.57 Å", "energy_meV_per_magnetic_atom": 1.5}, {"order": "spins opposed in all of the Co–Co pairs at 5.50 Å and half at 5.57 Å", "energy_meV_per_magnetic_atom": 28}]}, "structure": {"cell": {"a": 7.76, "b": 7.782, "c": 7.985}, "sites": [["Sr", "2a", 0, 0, 0], ["La", "2b", 0, 0.5, 0], ["La", "2c", 0.5, 0, 0.5], ["La", "2d", 0, 0, 0.5], ["Co", "4k", 0.25, 0.25, 0.2494], ["Ti", "4k", 0.25, 0.25, 0.7527], ["O", "4k", 0.25, 0.25, 0.5052], ["O", "4k", 0.25, 0.25, 0.9937], ["O", "8l", 0.0039, 0.2046, 0.7426], ["O", "8l", 0.1984, 0.4954, 0.7488]], "relaxed_in": "r²SCAN+U (U = 2.3 eV on Co and 1.4 eV on Ti)", "starting_structure": "a calculated one from the Materials Project"}, "ground_state": {"method": "r²SCAN+U", "program": "dft", "energy_above_hull_meV_per_atom": 44}, "notes_on_the_results": {"notes": ["By their coarse meshes of k-points, the list's energies can be several meV off.", "The crystal's relaxation began in space group P-4m2 with 20 atoms in the primitive cell, and didn't keep that symmetry.", "Spins are parallel out to 5.50 Å, and opposed in half of the Co–Co pairs at 5.57 Å and in none at 7.76 Å. The spins form (001) layers 4.0 Å apart, two up and two down.", "This is the lowest state found from 27 collinear starts. The list's distances and energies, per Co, are from rougher runs with fewer k-points, on one structure close to the final one. With the two compared states relaxed and with the full k-points, this state lies 4.5 meV per Co below parallel spins.", "The electrons with a U may settle in several states, and this is the lowest that a search found in this cell. The orbitals with a U have less symmetry than the starting structure, and the atoms were free to follow.", "The ground state's Fermi level lies about 0.2 eV below a gap of about 1.5 eV, with 2 holes between them for every 40 atoms. A functional without exact exchange, or a high symmetry, can spread out a carrier that the real crystal traps.", "The crystal comes out as a metal with its U, which suits insulators: a U favours moments, and an order of charges or orbitals that would open a gap can be missed."]}}